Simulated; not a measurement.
{"formula": "LiGeTaO5", "space_group": "C2/c", "property": "electric field gradients and quadrupole couplings", "method": {"name": "r²SCAN", "program": "dft", "known_error": "In our tests on 74 crystals, 83 quadrupole couplings of various elements lay typically 10% from the measured ones, and within 25% four times in five, though small ones can be far off."}, "notes": ["The gradients are for atoms at rest. Vzz is the tensor's principal value of largest size. A coupling is the size of eQVzz/h, for the isotope's tabulated quadrupole moment Q (Stone, IAEA, INDC(NDS)-0833, 2021). A site's number counts its element's sites in the structure's order.", "Spin–orbit coupling is left out, which can move the gradients at and beside Ta. In our tests it moved some heavy elements' by next to nothing, and Bi's in Bi₂Se₃ by over half.", "The remaining notes are on the crystal's structure and ground state.", "In a wide-gap oxide of Ti, V, Nb, Ta, Mo or W, the gap in r²SCAN is typically 0 to 15% below the measured edge of absorption, by our tests."], "structure": {"cell": {"a": 7.599, "b": 8.104, "c": 7.492, "beta": 119.58}, "sites": [["Li", "4e", 0, 0.3078, 0.25], ["Ge", "4e", 0, 0.6388, 0.25], ["Ta", "4a", 0, 0, 0], ["O", "4e", 0, 0.0675, 0.25], ["O", "8f", -0.0013, 0.2381, 0.558], ["O", "8f", 0.1985, 0.4962, 0.3489]], "relaxed_in": "r²SCAN", "starting_structure": "a measured one from the Crystallography Open Database"}, "values": {"sites": {"Li": {"Vzz_1e21_V_per_m2": -0.137, "asymmetry": 0.67, "Vzz_axis": "along b (towards a neighbouring O)", "isotope": "7Li", "quadrupole_coupling_size_MHz": 0.133, "highest_NQR_line_MHz": 0.071}, "Ge": {"Vzz_1e21_V_per_m2": -2.76, "asymmetry": 0.57, "isotope": "73Ge", "quadrupole_coupling_size_MHz": 13.1, "highest_NQR_line_MHz": 2.12}, "Ta": {"Vzz_1e21_V_per_m2": -14.0, "asymmetry": 0.37, "isotope": "181Ta", "quadrupole_coupling_size_MHz": 1072, "highest_NQR_line_MHz": 226}, "O1": {"Vzz_1e21_V_per_m2": -1.79, "asymmetry": 0.18, "isotope": "17O", "quadrupole_coupling_size_MHz": 1.11, "highest_NQR_line_MHz": 0.331}, "O2": {"Vzz_1e21_V_per_m2": 9.13, "asymmetry": 0.06, "isotope": "17O", "quadrupole_coupling_size_MHz": 5.65, "highest_NQR_line_MHz": 1.69}, "O3": {"Vzz_1e21_V_per_m2": 9.03, "asymmetry": 0.24, "isotope": "17O", "quadrupole_coupling_size_MHz": 5.59, "highest_NQR_line_MHz": 1.66}}}, "ground_state": {"method": "r²SCAN", "program": "dft", "energy_above_hull_meV_per_atom": 8, "magnetic_order": "none"}, "run_times": {"this_property": ["r²SCAN single point with electric field gradients (16 atoms, 180 k-points): 16 s on 4 vCPUs (AMD EPYC)."]}}